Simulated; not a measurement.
{"formula": "C10H18N2O8Zn", "space_group": "P2_1/c", "property": "point defect", "of": {"defect": "H vacancy", "site": ["H", "4e", 0.5286, 0.1601, 0.4082]}, "method": {"name": "HSE06 supercell at one k-point, with the atoms held where r²SCAN+rVV10 left them after a search in PBEsol, and corrected for its size", "program": "VASP 6.6.1, with our DFT code for the band gap and the permittivities, and pydefect 0.10.1 for the correction"}, "notes": ["Only the nearest neighbours are listed, so longer bonds may be left out.", "The remaining notes are on the crystal's structure and ground state.", "The gap in r²SCAN+rVV10 is typically 20 to 30% too narrow, by our tests."], "caution": "Some of these results are doubtful; see the notes after them.", "values": {"host_band_gap_eV": 4.6, "stable_charges": [1, 0, -1], "transition_levels": [{"charges": "+1/0", "above_valence_band_eV": 0.83, "below_conduction_band_eV": 3.77}, {"charges": "0/-1", "above_valence_band_eV": 3.96, "below_conduction_band_eV": 0.64}]}, "structure": {"cell": {"a": 8.327, "b": 11.795, "c": 7.905, "beta": 114.98}, "sites": [["N", "4e", 0.4272, 0.2171, 0.0264], ["H", "4e", 0.1146, 0.7065, 0.5533], ["H", "4e", 0.1226, 0.6594, 0.745], ["H", "4e", 0.162, 0.2411, 0.9423], ["H", "4e", 0.3265, 0.1233, 0.4184], ["H", "4e", 0.3104, 0.6843, 0.2906], ["H", "4e", 0.374, 0.6289, 0.5176], ["H", "4e", 0.4514, 0.563, 0.364], ["H", "4e", 0.4686, 0.6216, 0.8747], ["H", "4e", 0.5286, 0.1601, 0.4082], ["Zn", "2a", 0, 0, 0], ["C", "4e", 0.0077, 0.0352, 0.3829], ["C", "4e", 0.0345, 0.5785, 0.9665], ["C", "4e", 0.2677, 0.1774, -0.0042], ["C", "4e", 0.418, 0.6437, 0.4075], ["C", "4e", 0.4541, 0.1646, 0.4932], ["O", "4e", 0.0183, 0.0802, 0.2449], ["O", "4e", 0.0773, 0.6731, 0.9265], ["O", "4e", 0.1451, 0.6391, 0.6349], ["O", "4e", 0.239, 0.0771, 0.0234]], "relaxed_in": "r²SCAN+rVV10", "starting_structure": "a measured one from the Crystallography Open Database"}, "ground_state": {"method": "r²SCAN+rVV10", "program": "our DFT code", "energy_above_hull_meV_per_atom": 180, "magnetic_order": "none"}, "notes_on_the_results": {"notes": ["Charges from +3 to −1 were calculated, in a supercell of 156 atoms whose images lie 8.7 Å apart. There, at one mean-value k-point, away from Γ, VASP relaxed eleven defect structures with PBEsol, and then, with r²SCAN+rVV10, the best at each charge that the defect held. A relaxation stops, often at its first step in the second functional, once it is predicted to gain under 4 meV more in the first or 8 meV in the second, and that gain is counted. One that runs out of steps may have up to 50 meV left. The size correction (after Kumagai and Oba) uses a static permittivity of 3.4 to 5.0 by axis. Of three sites it is on the one that is lowest at a charge of +1, by 0.39 and 1.24 eV in PBEsol. Its other charges were started only there, and on another site its levels may differ. Of the nine sites that H has, only three were calculated.", "VASP then ran HSE06 on three of the defect's structures and on the perfect cell, with the atoms held. Those are the states that were stable in r²SCAN or might become so, and the hybrid hasn't tested any other charge. The valence-band top is the perfect cell's highest level, moved by r²SCAN's step from its k-point to the true top, and the gap of 4.6 eV is HSE06's by our DFT code.", "As the Fermi level rises through the gap, the defect's charge goes from +1 to 0, then −1. (+1/0) lies 0.83 eV above the valence-band top and 3.77 eV below the conduction-band bottom. (0/−1) lies 3.96 eV above the valence-band top and 0.64 eV below the conduction-band bottom.", "Counting from the valence-band top, the study from r²SCAN+rVV10's energies, in the same gap, has (+1/0) at 0.66 eV; (0/−1) at 3.87 eV.", "At a charge of +1, one O atom nearby moves 1.1 Å towards the site, and then has 1 C at 1.20 Å. At a charge of 0, with one unpaired electron and 68% of the atoms' spin on one C, one H atom nearby moves 1.0 Å, to lie between two empty sites, and then has 1 C at 1.08 Å. At a charge of −1, its nearest C (at first 1.09 Å away) moves about 0.05 Å outwards.", "In the study in r²SCAN, the last hole at a charge of +1 is bound hardly more deeply, if at all, than one that traps itself in the perfect crystal, which gains 0.50 eV with its self-interaction avoided. So it may belong or pass to the host, and that charge may not be stable. HSE06 often makes so wide a gap too narrow, by a few tenths of an eV or, in the widest, by over 2 eV, so levels may lie further from one edge or both than is given, and one just inside the true gap may be missed.", "The remaining notes are on the crystal's structure and ground state.", "The crystal's relaxation moved far from the starting structure.", "Its volume ends 5% smaller than in the measured structure from which it began. The calculation leaves out thermal and zero-point expansion."], "on_the_method": {"known_error": "This sort of defect wasn't checked systematically, but donors' levels deeper than 0.1 eV were 0.3 eV from measured ones on average, and anion vacancies' 0.5 eV."}}, "run_times": {"this_property": ["Our DFT code, r²SCAN single point, 2 runs (78 atoms): 8 s (20 k-points) and 20 s (60 k-points) on 16 vCPUs (AMD EPYC).", "Our DFT code, r²SCAN single point with band energies, 3 runs (78 atoms): from 20 s (20 k-points, bands at 30 k-points) to 32 s (32 k-points, bands at 4 k-points) on 16 vCPUs, summing to 73 s.", "Our DFT code, HSE06 single point with band energies (78 atoms, 10 k-points, bands at 2 k-points): 2.5 min on 32 vCPUs (AMD EPYC).", "Our DFT code, r²SCAN DFPT Γ-point phonons, permittivity and Born charges with their ground state (78 atoms, 20 k-points, further k-points of its own for the field's response): 4.6 min on 16 vCPUs (AMD EPYC).", "pydefect, finite-size charge corrections, 12 runs: 3 s each on 4 vCPUs, summing to 36 s.", "Its runs, timed or not, include those on the perfect crystal, and the semilocal search for the defect's structures."]}}